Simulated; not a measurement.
{"formula": "ScF3", "space_group": "Pm-3m", "property": "point defect", "of": {"defect": "O on F's site"}, "method": {"name": "r²SCAN supercell at one k-point, searched from several starting structures in PBEsol, relaxed in VASP, given its energies by single points in our DFT code, corrected for its size, and set against HSE06's band edges", "program": "VASP 6.6.1 for the supercells' structures, with our DFT code for their energies, our DFT code for the band edges and the permittivity, and pydefect 0.10.1 for the correction", "known_error": "Twenty-four acceptors' levels were 0.26 eV from measured ones on average, and mostly too deep; formation energies were 0.5 eV off for Schottky and Frenkel pairs, nearly all in halides, and a like calculation of neutral oxygen vacancies was 0.8 eV off. All those tests but the oxygen vacancies' had VASP's energies for the supercells, and not our DFT code's. The cells weren't relaxed again in our DFT code, which would usually change the energies only slightly. A capture's relaxation and emission peak are more sensitive to that."}, "notes": ["The remaining notes are on the crystal's structure and ground state.", "The gap of a halide in r²SCAN is typically 25 to 35% too narrow, by our tests."], "caution": "Some of these results are doubtful; see the notes after them.", "structure": {"cell": {"a": 4.03}, "sites": [["Sc", "1a", 0, 0, 0], ["F", "3d", 0.5, 0, 0]], "relaxed_in": "r²SCAN", "starting_structure": "a calculated one from the Materials Project"}, "values": {"host_band_gap_eV": 8.8, "stable_charges": [2, 1, 0, -1], "transition_levels": [{"charges": "+2/+1", "above_valence_band_eV": 1.12, "below_conduction_band_eV": 7.68}, {"charges": "+1/0", "above_valence_band_eV": 2.07, "below_conduction_band_eV": 6.73}, {"charges": "0/-1", "above_valence_band_eV": 4.11, "below_conduction_band_eV": 4.68}], "formation_energy_with_fermi_level_at_valence_band_top_eV": {"+2": -1.05, "+1": 0.07, "0": 2.14, "-1": 6.26}, "formation_energy_with_fermi_level_in_mid_gap_eV": 1.86, "growth_for_these_energies": {"favours_the_defect": "most", "chemical_potentials_from_elements_at_0_K_eV": {"O": -1.1, "F": -2.95}, "in_equilibrium_with": ["O₂ gas at 1000 K and 1 bar", "solid ScOF from the Materials Project"]}, "unpaired_electrons": {"+2": 1, "+1": 2, "0": 1, "-1": 0}, "capture_of_a_carrier": {"charge_before": 0, "captures": "electron", "zero_phonon_line_eV": 4.68, "relaxation_energy_eV": 2.07, "mean_phonon_energy_meV": 54, "huang_rhys_factor": 38.5, "classical_barrier_to_nonradiative_capture_eV": 0.82, "emission_peak_if_radiative_eV": 2.61, "emission_width_at_300_K_eV": 0.89}}, "ground_state": {"method": "r²SCAN", "program": "our DFT code", "energy_above_hull_meV_per_atom": 0, "magnetic_order": "none"}, "notes_on_the_results": {"notes": ["Charges from +3 to −1 were calculated, in a supercell of 48 atoms whose images lie 9.9 Å apart. There, at one mean-value k-point, away from Γ, VASP relaxed 16 defect structures with PBEsol, and then, with r²SCAN, the best at each charge that the defect held. A relaxation stops, often at its first step in the second functional, once it is predicted to gain under 4 meV more in the first or 8 meV in the second, and that gain is counted. One that runs out of steps may have up to 50 meV left. The size correction (after Kumagai and Oba) uses a static permittivity of 7.4.", "Aligned by the mean electrostatic potential, HSE06's valence-band top lies 1.04 eV below r²SCAN's, and its conduction-band bottom 0.73 eV above r²SCAN's, whose gap is 7.03 eV with the supercell's settings. Unless it is said below, a deep level stays put while those edges move, so its depth changes by that edge's shift.", "The formation energies and levels are from single points in our DFT code with r²SCAN, at the same k-point, on the structures that VASP relaxed: the perfect cell's and the defect's at charges of +3, +2, +1, 0 and −1. The elements' energies are our DFT code's too, as the chemical potentials are. The structures, the spins, the orbitals that decide which states count and the relaxation that follows a capture are VASP's. So are r²SCAN's own gap and band edges above, and the energy by which the perfect crystal traps a carrier, which therefore compares only roughly with the energies here.", "At a charge of −1, it has 2 Sc at 1.88 Å, where F had 2 Sc at 2.02 Å. At a charge of 0, with one unpaired electron and 90% of the atoms' spin on one O, it has 2 Sc at 2.07 Å, where F had 2 Sc at 2.02 Å. At a charge of +1, with two unpaired electrons and 85% of the atoms' spin on one O, it has 2 Sc at 2.24 Å and 2 F at 2.73 Å, where F had 2 Sc at 2.02 Å and 2 F at 2.85 Å. At a charge of +2, with one unpaired electron and 73% of the atoms' spin on one O, it has 1 F at 1.37 Å, where F had 2 Sc at 2.02 Å (of which 2 Sc are now 2.29 to 2.39 Å away), and one F atom has moved 1.7 Å towards the defect's site.", "At a charge of 0 the defect can capture an electron from the conduction-band bottom, which frees 4.68 eV. The atoms then move, by 2.5 amu^½ Å in mass-weighted distance, and give 2.07 eV to phonons, so the emission peaks at 2.61 eV. Of that relaxation, 0.72 eV is the correction for the cell's size, mostly for the ions' polarisation beyond it. The motion and its forces are only those within the cell. By the forces that set off that motion, the phonons' mean energy is 54 meV, and so the Huang–Rhys factor is 38. That makes the band 0.79 eV wide at half its height in the cold, and 0.89 eV at 300 K. The two states' parabolas cross 0.82 eV up, which is the classical barrier to capture without light. Any error in HSE06's gap passes into these energies. Stiff modes rule the phonons' mean energy, so the Huang–Rhys factor is a lower bound. The electron is taken from its band's edge, though by this method it first traps itself in this crystal, by 0.89 eV, which would lower the zero-phonon line by as much. In our tests in GaN, this method's emission peaks were 0.15 to 0.9 eV too low.", "With the Fermi level at the valence-band top, the formation energy is 1.17 eV at a charge of +3. By these runs that charge is never stable, and in a larger cell the defect may not keep it.", "F₂ and O₂ are taken as no richer than at 1000 K and 1 bar, and all else is at 0 K. With the Fermi level less than 0.53 eV above the valence-band top, or less than 2.54 eV below the conduction-band bottom, its energy is below zero, so it would form until it had pushed the Fermi level back.", "By this method, the last hole at a charge of +2 is bound hardly more deeply, if at all, than one that traps itself in the perfect crystal, which gains 1.77 eV with its self-interaction avoided. So it may belong or pass to the host, and that charge may not be stable. Each charge's spin was chosen at a k-point that splits degenerate levels, and in PBEsol unless another came close there, so a higher one may be the true one. Only the nearest neighbours are listed, so longer bonds may be left out. HSE06 often makes so wide a gap too narrow, by a few tenths of an eV or, in the widest, by over 2 eV, so levels may lie further from one edge or both than is given, and one just inside the true gap may be missed. The edges' error also passes into the formation energies of charged states, and of those with a shallow or localised carrier.", "The remaining notes are on the crystal's structure and ground state.", "The crystal's relaxation began in space group R32 with 4 atoms in the primitive cell, and ended within 0.03 Å of the higher symmetry of space group Pm-3m."]}, "run_times": {"this_property": ["Our DFT code, r²SCAN single point (4 atoms, 128 k-points): 5 s on 4 vCPUs (AMD EPYC).", "Our DFT code, HSE06 single point with band energies (4 atoms, 5×5×5 k-mesh, bands at 1 k-point): 17 s on 16 vCPUs (AMD EPYC).", "Our DFT code, r²SCAN single point with band energies (4 atoms, 7×7×7 k-mesh, bands at 4 k-points): 3 s on 4 vCPUs (AMD EPYC).", "Our DFT code, r²SCAN DFPT Γ-point phonons, permittivity and Born charges with their ground state (4 atoms, 128 k-points, further k-points of its own for the field's response): 9 s on 4 vCPUs (AMD EPYC).", "pydefect, finite-size charge corrections, 20 runs: 2 to 3 s each on 4 vCPUs (AMD EPYC), summing to 51 s.", "Our DFT code, r²SCAN single point, 6 runs (48 atoms, 1 k-point): from 9 s to 58 s (spin-polarised) on 4 vCPUs (Intel Xeon), summing to 3.4 min.", "Its runs, timed or not, include those on the perfect crystal, and any on an element, but not those behind its hull of competing phases."]}}